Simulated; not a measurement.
{"formula": "BaCuF5", "space_group": "Immm", "property": "lattice thermal conductivity", "of": {"temperature_K": 600}, "method": {"name": "the phonons' Boltzmann equation with three-phonon, four-phonon and isotope scattering, and wave-like tunnelling between branches, on forces from r²SCAN", "program": "The DFT code, phono3py 4.13 and FourPhonon 1.3, with our own scripts for the force constants", "known_error": "In our tests near 300 K, some in PBEsol, crystals that were too anharmonic for this method or had imaginary modes came out at 0.3 to 4 times the measured value."}, "notes": ["The crystal is taken as perfectly ordered, and any mixing of its elements on one kind of site, as in a solid solution, would usually lower the conductivity, and greatly if their masses differ widely.", "An element's sites are numbered in the order in which the structure lists them.", "Wavevectors q are in the reciprocal axes of the conventional cell."], "caution": "Some of these results are doubtful; see the notes after them.", "structure": {"cell": {"a": 4.66, "b": 5.325, "c": 7.737}, "sites": [["Ba", "2a", 0, 0, 0], ["Cu", "2c", 0.5, 0.5, 0], ["F", "2d", 0.5, 0, 0.5], ["F", "8l", 0, 0.2389, 0.3419]], "relaxed_in": "r²SCAN", "starting_structure": "a calculated one from the Alexandria database"}, "values": {"conductivity_W_per_m_K": null}, "ground_state": {"method": "r²SCAN", "program": "dft", "energy_above_hull_meV_per_atom": 73, "magnetic_order": "none"}, "notes_on_the_results": {"notes": ["The conductivity isn't settled, since at 600 K the calculated widths of its phonons are on average 18.4% of their frequencies, counting none as over 100%, and we trust this perturbation theory only up to 8%. Without four-phonon scattering, whose calculated rates are unsure once they are so high, the mean width would be 8.8%. The fitted force constants give no imaginary phonon.", "The solution itself came to 0.79 W/(m K), as a mean over directions. That and the figures below may be far off, and count as no values. In our tests, crystals that were too anharmonic mostly came out at 0.4 to 0.9 times their measured conductivities, but CuI at 4 times. The force constants were fitted to the forces in 148 randomly displaced supercells, with Born charges found by perturbation theory with r²SCAN.", "By direction, the solution came to 0.67 W/(m K) along a, 1.05 along b and 0.67 along c.", "The heat capacity is 2.89 MJ/(m³ K). In displacements as large as classical thermal motion's, the cubic forces are 26% of the harmonic ones. The strongest bonds set that figure, which says little of a loosely held atom. Over all the modes, most of which carry little heat, the phonons' widths are on average 18.4% of their frequencies, and would be 8.8% without four-phonon scattering. Four-phonon collisions make 34% of the scattering of those that carry the heat.", "Half of the heat is carried by phonons below 62 cm⁻¹, and nine tenths below 261, in a spectrum that reaches 677 and whose widest gap runs from 345 to 448. Half is carried by free paths of over 1.0 nm, in modes that hold 2.8% of the heat capacity. Half is carried by phonons that are faster than 2.0 km/s, and half by those that live longer than 0.50 ps. These medians follow whichever modes still carry the heat, so more scattering can raise them.", "By frequency, in steps of 50 cm⁻¹ from zero, the shares of the heat are 38, 28, 10, 5, 7, 6 and 4%, with 2% above 350. By branch, counted from the lowest at each wavevector, the first 6 carry 17, 21, 23, 4, 3 and 6%, and the other 15 together 28%.", "These are the 8 modes with the largest shares of the heat on this mesh of 1,694 wavevectors, each with its number of equivalent wavevectors, its frequency, speed and lifetime, and their joint share: branch 3 at q = (0, 1/11, 0), ×2, 30 cm⁻¹, 5.1 km/s, 6.0 ps, 3.1%; branch 3 at q = (1/11, 0, 0), ×2, 27 cm⁻¹, 4.0 km/s, 6.0 ps, 2.3%; branch 3 at q = (1/11, 1/11, 0), ×4, 40 cm⁻¹, 4.5 km/s, 2.6 ps, 2.0%; branch 3 at q = (1/11, 1/11, 1/7), ×8, 42 cm⁻¹, 4.2 km/s, 1.6 ps, 1.8%; branch 2 at q = (1/11, 0, 0), ×2, 20 cm⁻¹, 2.9 km/s, 7.1 ps, 1.4%; branch 2 at q = (1/11, 1/11, 0), ×4, 23 cm⁻¹, 2.5 km/s, 6.0 ps, 1.4%; branch 3 at q = (1/11, 0, 1/7), ×4, 32 cm⁻¹, 3.5 km/s, 2.9 ps, 1.4%; branch 3 at q = (0, 1/11, 1/7), ×4, 32 cm⁻¹, 4.4 km/s, 1.7 ps, 1.2%. The modes nearest Γ also stand for the longer waves that the mesh misses, so their shares, and those of the lowest frequencies, depend on the mesh. The four-phonon rates are sampled at random, so the lifetime and share of a mode that is scattered mostly that way can be far off.", "It would be 47% higher without four-phonon scattering, the same with one isotope of each element, and 1% lower by relaxation times, which treat every collision as resisting the flow. Tunnelling between modes gives 46% of it, or 0.36 W/(m K), which is left out of the shares of the heat above. Our own correction for the longest sound waves, which phono3py's mesh samples poorly, gives 5% of the conductivity. In grains of 100 nm, whose walls scatter every phonon, it is 0.77 W/(m K), or 97% as much. That includes 0.36 W/(m K) of tunnelling, which was calculated again with the walls' scattering added to the modes' widths. Of the heat in those grains, tunnelling aside, half is carried below 64 cm⁻¹ and nine tenths below 264, and the lowest three branches carry 58%. With tunnelling, the conductivity within such a grain is 0.65 W/(m K) along a, 1.02 along b and 0.66 along c. Tunnelling isn't calculated again for the mean values without four-phonon scattering and with one isotope of each element, but is held at 0.36 W/(m K).", "By the fitted force constants, the lowest optical mode at Γ is 72 cm⁻¹, with 100% of its kinetic energy on F (100% on F2); and the lowest mode of the waves that double the cell, at the zone-boundary point q = (0, 0, 1), is 30 cm⁻¹, moving the atoms mostly along b, with 38% of its kinetic energy on F (33% on F2), 34% on Ba and 28% on Cu. Under 40 cm⁻¹ the fit can be off by tens of cm⁻¹, and can hide a weak instability. A mode can be low because its atoms are heavy, so these shares needn't show which atom is held most loosely.", "At 600 K its phonons are strongly damped. Heat then also shifts their frequencies, which is left out, and can change the value by a third or more.", "A separate calculation of its harmonic spectrum, by frozen waves, found no imaginary mode at its own wavevectors.", "The remaining notes are on the crystal's structure and ground state.", "Another structure of this formula, one built by analogy with a form of CuMgF₅, in space group P-1, lies 49 meV per atom below the crystal.", "In r²SCAN, a gap as narrow as this crystal's is often half the real one, or less."]}, "run_times": {"this_property": ["Drawing of randomly displaced supercells: 1 s on 4 vCPUs (Intel Xeon).", "r²SCAN single point, 150 runs: from 7 s (21 atoms, 60 k-points) to 37 s (35 atoms, 80 k-points) on 16 vCPUs (AMD EPYC), summing to 36 min.", "r²SCAN single point, 2 runs (21 atoms, 50 k-points): 20 to 23 s each on 4 vCPUs (AMD EPYC).", "r²SCAN DFPT permittivity and Born charges with their ground state (7 atoms, 384 k-points, further k-points of its own for the field's response): 26 s on 16 vCPUs (AMD EPYC).", "phono3py and FourPhonon, phonon Boltzmann transport with three-phonon scattering and randomly sampled four-phonon processes, after a fit of force constants to given forces (7 atoms, 1,694 three-phonon q-points): 5.7 min on 16 vCPUs (AMD EPYC).", "Together these used 11 vCPU-hours."]}}